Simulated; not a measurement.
{"formula": "Fe2Se3S", "space_group": "Pm", "property": "phonon spectrum", "method": {"name": "harmonic phonons by finite displacements in r²SCAN", "program": "The DFT code for the forces and phonopy 4.13 for the interpolation, with our own scripts for the force constants and sums", "known_error": "In our tests of r²SCAN on insulators without moments, the highest optical frequency at Γ, without any longitudinal shift, was typically 1.3% from the measured one (91 crystals) and the entropy at 298 K 1.2% (62), with nine in ten within about 6 and 4%, but one soft polar mode was 30% too low."}, "notes": ["The force constants are from frozen waves at 8 distinct wavevectors, on a superlattice that is at least 7 Å across.", "The LO–TO splitting is from Born charges and ε∞ found by perturbation theory with r²SCAN.", "The optical frequencies at Γ are without the shift of the longitudinal modes.", "On a superlattice under 10 Å across the displacements may be off by 5% or more, since it has few of the long waves on which they rest.", "The sums over the modes are given whether or not the crystal survives to each temperature, and leave out anharmonicity and thermal expansion.", "An instability between the calculated wavevectors could be missed, as could a weak one to a uniform strain.", "The Debye temperature is that of a Debye spectrum with the same mean frequency, and can lie far from the usual one, which rests on the sound waves.", "The dispersion's lines are in the reciprocal axes of the conventional cell, and run from Γ up to the wave that doubles the primitive cell. A point with * is interpolated, which is least sure for the lowest branches, and can make a real mode imaginary. At ζ = 0 the longitudinal modes have their shift for that direction. On a superlattice under 10 Å across, a low mode with * can be off by half or more, as one was in our test of HfVGe.", "Wavevectors q are in the reciprocal axes of the conventional cell."], "structure": {"cell": {"a": 4.704, "b": 3.534, "c": 5.674, "beta": 91.01}, "sites": [["Fe", "1a", 0, 0, 0], ["Fe", "1b", 0.4848, 0.5, 0.4875], ["Se", "1a", 0.2013, 0, 0.6242], ["Se", "1a", 0.7759, 0, 0.3632], ["Se", "1b", 0.6998, 0.5, 0.869], ["S", "1b", 0.2789, 0.5, 0.1254]], "relaxed_in": "r²SCAN", "starting_structure": "a calculated one from the Open Quantum Materials Database"}, "values": {"has_imaginary_modes": false, "highest_frequency_cm-1": 395, "optical_frequencies_at_gamma_cm-1": [158, 181, 195, 208, 239, 242, 245, 259, 278, 288, 294, 295, 342, 342, 369], "highest_longitudinal_frequency_at_gamma_cm-1": 395, "frequencies_at_zone_boundary_cm-1": {"q = (0, 0, 1/2)": [94, 102, 104, 125, 178, 185, 204, 218, 247, 249, 265, 282, 290, 304, 317, 327, 354, 388], "q = (1/2, 0, 0)": [114, 118, 130, 146, 178, 189, 194, 196, 222, 232, 277, 281, 310, 310, 316, 330, 351, 377], "q = (1/2, 0, 1/2)": [122, 134, 149, 152, 172, 178, 186, 217, 222, 227, 259, 272, 309, 313, 327, 336, 354, 380], "q = (1/2, 1/2, 0)": [139, 144, 172, 179, 205, 217, 230, 230, 242, 253, 253, 268, 289, 292, 309, 310, 342, 348], "q = (0, 1/2, 1/2)": [142, 160, 191, 192, 201, 203, 227, 234, 240, 249, 273, 274, 288, 291, 319, 321, 345, 346], "q = (0, 1/2, 0)": [144, 162, 171, 179, 206, 212, 214, 238, 249, 251, 257, 276, 284, 288, 311, 318, 345, 349], "q = (1/2, 1/2, 1/2)": [149, 162, 175, 187, 189, 197, 215, 224, 254, 260, 269, 276, 288, 295, 308, 313, 347, 351]}, "dispersion_cm-1": {"(ζ, 0, 0)": {"ζ = 0": [0, 0, 0, 158, 181, 195, 210, 239, 242, 247, 259, 282, 292, 294, 301, 342, 364, 370], "ζ = 1/8*": [36, 38, 55, 156, 179, 195, 204, 236, 238, 247, 265, 280, 295, 298, 300, 341, 362, 371], "ζ = 1/4*": [69, 73, 106, 149, 172, 193, 195, 223, 236, 245, 271, 281, 300, 302, 307, 337, 358, 374], "ζ = 3/8*": [98, 102, 139, 148, 161, 188, 195, 209, 233, 233, 275, 282, 307, 307, 314, 333, 353, 376], "ζ = 1/2": [114, 118, 130, 146, 178, 189, 194, 196, 222, 232, 277, 281, 310, 310, 316, 330, 351, 377]}, "(0, ζ, 0)": {"ζ = 0": [0, 0, 0, 159, 181, 195, 208, 240, 241, 245, 259, 278, 288, 294, 295, 342, 364, 369], "ζ = 1/8*": [42, 52, 70, 172, 182, 197, 210, 240, 244, 244, 258, 278, 287, 293, 294, 339, 364, 365], "ζ = 1/4*": [84, 99, 134, 182, 198, 201, 211, 238, 245, 249, 259, 276, 284, 290, 296, 332, 357, 360], "ζ = 3/8*": [122, 137, 179, 184, 197, 205, 217, 238, 247, 249, 262, 277, 282, 288, 301, 325, 349, 354], "ζ = 1/2": [144, 162, 171, 179, 206, 212, 214, 238, 249, 251, 257, 276, 284, 288, 311, 318, 345, 349]}, "(0, 0, ζ)": {"ζ = 0": [0, 0, 0, 158, 182, 195, 208, 239, 242, 245, 263, 280, 290, 294, 303, 342, 348, 395], "ζ = 1/8*": [25, 32, 51, 153, 175, 197, 211, 240, 241, 244, 264, 282, 289, 295, 303, 340, 349, 394], "ζ = 1/4*": [51, 61, 99, 140, 160, 200, 211, 233, 243, 246, 266, 283, 288, 297, 307, 336, 352, 391], "ζ = 3/8*": [75, 87, 121, 131, 153, 203, 204, 222, 246, 248, 266, 282, 289, 302, 314, 330, 354, 389], "ζ = 1/2": [94, 102, 104, 125, 178, 185, 204, 218, 247, 249, 265, 282, 290, 304, 317, 327, 354, 388]}}, "density_of_states": {"bin_width_cm-1": 20, "percent_of_modes": [0, 0, 0, 1, 1, 2, 5, 6, 7, 10, 9, 7, 8, 11, 8, 10, 4, 9, 3, 1]}, "mean_frequency_cm-1": 242, "mean_frequency_by_element_cm-1": {"Fe": 267, "Se": 204, "S": 302}, "debye_temperature_of_the_mean_frequency_K": 464, "widest_gap_cm-1": 0, "zero_point_energy_meV_per_atom": 45.0, "vibrational_free_energy_meV_per_atom": {"50 K": 45, "100 K": 43, "200 K": 33, "298 K": 12, "600 K": -91, "1000 K": -286}, "vibrational_entropy_J_per_K_mol_atoms": {"50 K": 0.8, "100 K": 5.1, "200 K": 15.6, "298 K": 24.0, "600 K": 40.3, "1000 K": 52.8}, "isochoric_heat_capacity_J_per_K_mol_atoms": {"50 K": 2.6, "100 K": 10.6, "200 K": 19.3, "298 K": 22.1, "600 K": 24.2, "1000 K": 24.7}, "isochoric_specific_heat_at_298_K_J_per_g_K": 0.349, "mean_on_site_force_constant_N_per_m": {"Fe": 251, "Se": 210, "S": 180}, "rms_displacement_along_one_axis_at_298_K_Å": {"Fe": 0.055, "Se": 0.057, "S": 0.062}, "rms_displacement_along_one_axis_at_0_K_Å": {"Fe": 0.036, "Se": 0.034, "S": 0.043}, "rms_displacement_by_axis_at_298_K_Å": {"Fe": {"a": 0.054, "b": 0.057, "c": 0.054}, "Se": {"a": 0.058, "b": 0.059, "c": 0.056}, "S": {"a": 0.063, "b": 0.063, "c": 0.06}}}, "ground_state": {"method": "r²SCAN", "program": "dft", "energy_above_hull_meV_per_atom": 38, "magnetic_order": "none"}, "notes_on_the_results": {"notes": ["The zone's boundary is listed only where a wave doubles the cell. The softest mode there has 73% of its kinetic energy on Se and 27% on Fe, and moves the atoms mostly along b.", "The spectrum has no gap wider than 6 cm⁻¹.", "The remaining notes are on the crystal's structure and ground state.", "At its size, the gap in r²SCAN is typically 20 to 40% too narrow, by our tests, and can be under half the real one."]}, "run_times": {"this_property": ["r²SCAN single point, 25 runs (6 atoms, 576 k-points): 46 to 95 s each on 4 vCPUs (AMD EPYC), summing to 28 min.", "r²SCAN single point, 72 runs (12 atoms, 288 k-points): 14 to 38 s each on 16 vCPUs (AMD EPYC), summing to 32 min.", "r²SCAN DFPT permittivity and Born charges with their ground state (6 atoms, 240 k-points, further k-points of its own for the field's response): 23 s on 16 vCPUs (AMD EPYC).", "phonopy, phonon spectrum and thermal properties from given force constants (6 atoms): 2 s on 4 vCPUs (AMD EPYC).", "phonopy, phonon density of states from given force constants (6 atoms): 2 s on 4 vCPUs (AMD EPYC).", "phonopy, phonon dispersion from given force constants (6 atoms): 2 s on 4 vCPUs (AMD EPYC).", "Together these used 11 vCPU-hours."]}}